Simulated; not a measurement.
{"step": "CHCO* → CHC* + O*", "face": "Rh(211)", "about": "Part of a network of reactions for the thermal atomic layer deposition of Rh on itself. The slab was cut from the crystal at rev-vdW-DF2's lattice (a = 3.811 Å), and is 8.4 Å thick, with its lowest 50% of atoms held. It has (111) terraces three atoms wide, between (100) steps. In rev-vdW-DF2's tests of this slab with Cl, CO and an adatom, a finer k-mesh than the energies' moved an energy of adsorption by up to 0.02 eV (1.3%), a wider cell (where the site was the same) by 0.006 eV (0.4%), and more held layers by 0.03 eV (1.7%), where the percentages are of those energies' mean size. The clean slab has no moment in rev-vdW-DF2, but r²SCAN+rVV10 has a magnetic state that is 2 meV an atom lower, which isn't used.", "method": "Plane-wave PAW DFT in our DFT code. rev-vdW-DF2 made the structures and vibrations, from starts that learned potentials proposed, and r²SCAN+rVV10, optB88-vdW and RPBE are single points on those structures. optB88-vdW is close kin to rev-vdW-DF2, so their agreement shows little, and RPBE has no dispersion, so it binds large fragments too weakly. A star marks what is adsorbed. Each fragment is alone in its cell on a clean face, where a film that grows is crowded and rough. Energies are electronic, with no zero-point energy unless they say so. The slab is Rh72, with its lowest 36 atoms held, in a cell of 1.07 nm² by 22.5 Å, with a dipole correction. Its k-mesh is 2×2 shifted for structures and 3×3 for energies, which are extrapolated from a Gaussian smearing of 0.2 eV. Each energy had a search for lower electronic states. rev-vdW-DF2's also tested for a magnet, and the other methods have spin only where it found one. Wavenumbers are with the slab held still, so by the reduced mass the stretch of a bond to one of its atoms is too low, by up to about half where that atom is much the lighter. Reactants and products are each at their lowest found, and apart, from runs that aren't among those timed here. Atoms count as bonded within 1.22 times the sum of their covalent radii plus 0.1 Å, and hollows of different stacking aren't told apart.", "search": "The learned potential PET-MAD began 18 scans and 40 guesses with the bonds half made, and refined the lowest, which it also tried at 24 other places. Another learned potential climbed from 32 copies of the lowest tops. DFT tried 3 of the lowest paths, and a lower one may exist. Moves between sites and conformers are taken to be faster than the step. One calculator jumped between all these structures, which is the likely cause of any warning on its trajectory's energy.", "known_errors": ["Against 15 barriers of small molecules on Ru, Rh, Ir and NiAl, derived from measurements (three are those of functionals that match molecular beams, one of them RPBE), the mean absolute error was 0.41 eV (46% of the mean size) in rev-vdW-DF2, 0.50 (55%) in r²SCAN+rVV10, 0.35 (39%) in optB88-vdW and 0.16 (18%) in RPBE. On average rev-vdW-DF2 put the 7 from the gas 0.56 eV (77%) too low, the 5 splittings on the surface 0.29 eV (31%) too low and the 3 recombinations 0.28 eV (22%) too high. In rev-vdW-DF2, 29 differences between them of over 0.2 eV (0.87 on average) were 58% off, and 86% had the right sign. So rev-vdW-DF2 missed our pass mark (0.2 eV and 25%, with differences under 50% off and 85% right in sign). RPBE met it. Trends between faces are barely tested. No measured case had a halogen, a precursor or a large ligand, or was on Mo or a silicide.", "A random 162 steps were searched again on PET-MAD alone, about three times as hard and from another seed. In rev-vdW-DF2 its top was over 0.1 eV lower (about 14% of a typical barrier) in 24, and that much higher in 11. Only 10 of the lower ones were converged saddles that lead to the products, and those were at most 0.5 eV lower.", "As a test of the program alone, VASP made r²SCAN+rVV10 single points on the same structures for 1099 steps of smaller fragments without spin. Its barriers differed from our DFT code's by a mean 0.004 eV (0.6% of their mean size), and by at most 0.03."], "outcome": "The top is a saddle that was converged on DFT's forces, with a negative curvature along its mode. DFT relaxations from its two sides gave the structures before and after it. Those could stop at 0.05 eV/Å, so either may be a shelf and no true minimum.", "top_above_the_reactants_eV": {"rev-vdW-DF2": 1.42, "r²SCAN+rVV10": 1.48, "optB88-vdW": 1.44, "RPBE": 1.54, "range": "0.12 eV, 8% of their mean size (0.06 eV without RPBE)"}, "reaction_energy_eV": {"rev-vdW-DF2": -0.33, "r²SCAN+rVV10": -0.32, "optB88-vdW": -0.32, "RPBE": -0.39, "range": "0.07 eV, 21% of their mean size (0.01 eV without RPBE)", "signs": "agree"}, "rates": {"about": "By transition-state theory, at kT/h over the highest in free energy of the top and the two sides, with no tunnelling, diffusion or count of equivalent paths. Where two fragments meet, a constant is per site, and is to be multiplied by both coverages. The adsorbate's atoms vibrate harmonically on a rigid slab, with imaginary modes and those under 50 cm⁻¹ raised to that, which understates the entropy of what is loosely bound.", "°C": [200, 300, 400], "forward": {"rev-vdW-DF2_zero_point_change_to_the_top_eV": -0.06, "rev-vdW-DF2_prefactor_over_the_top_at_300_°C_per_s": "7.2e+12", "log10_rate_constant_per_s": {"rev-vdW-DF2": [-1.7, 0.9, 2.7], "r²SCAN+rVV10": [-2.3, 0.4, 2.3], "optB88-vdW": [-2.0, 0.7, 2.5], "RPBE": [-2.9, -0.1, 1.8], "range": [1.2, 1.0, 0.9], "range_without_RPBE": [0.6, 0.5, 0.4]}}, "backward": {"rev-vdW-DF2_zero_point_change_to_the_top_eV": -0.02, "rev-vdW-DF2_prefactor_over_the_top_at_300_°C_per_s": "6.8e+12", "log10_rate_constant_per_s": {"rev-vdW-DF2": [-5.6, -2.4, -0.1], "r²SCAN+rVV10": [-6.2, -2.8, -0.5], "optB88-vdW": [-5.8, -2.5, -0.2], "RPBE": [-7.5, -3.9, -1.4], "range": [1.9, 1.5, 1.3], "range_without_RPBE": [0.6, 0.4, 0.4]}}}, "in_rev-vdW-DF2": {"apart": {"CHCO*": "C to 2 Rh; C to 3 Rh; O to 1 Rh", "CHC*": "C to 3 Rh; C to 2 Rh", "O*": "O to 2 Rh"}, "along_the_path": {"before": {"eV_against_the_top_on_the_structures_mesh": -1.03, "parting_C3–O4_Å": 1.33, "bonded": "C to 2 Rh (×2); O to 2 Rh"}, "top": {"eV_against_the_top_on_the_structures_mesh": 0.0, "parting_C3–O4_Å": 1.99, "bonded": "C to 3 Rh (×2); O to 2 Rh"}, "after": {"eV_against_the_top_on_the_structures_mesh": -0.33, "parting_C3–O4_Å": 2.91, "bonded": "C to 3 Rh (×2); O to 2 Rh"}}, "at_the_top": {"bonds_to_the_slab_Å": {"C1–Rh(s)": [2.05, 2.21, 2.38], "C3–Rh(s)": [1.95, 2.05, 2.2], "O4–Rh(s)": [1.94, 1.95]}, "own_bonds_Å": {"C1–H2": 1.09, "C1–C3": 1.39}, "bader_charge_e": -1.03, "bader_charges_e": {"C1": -0.24, "H2": 0.12, "C3": -0.19, "O4": -0.72}, "work_function_eV": {"clean": 5.15, "with_it": 5.14}, "d_band_centre_of_the_bonded_atoms_when_clean_eV": -1.78, "largest_move_of_a_slab_atom_Å": 0.18, "wavenumbers_cm-1": "395i 188 275 349 405 437 473 510 724 887 1265 3062", "structure_Å": "C1 0.00 0.00 0.57; H2 -0.40 0.29 1.55; C3 0.32 -1.27 0.12; O4 -0.77 -2.60 1.12; Rh(s) -0.96 -0.58 -1.33; Rh(s) 1.64 0.34 -0.61; Rh(s) -0.54 1.97 -0.65; Rh(s) 1.23 -2.34 -1.24; Rh(s) -2.40 -2.33 0.09; Rh(s) -0.16 -4.12 0.09"}}, "run_times": ["a search for a fragment's poses with the learned potential PET-MAD (76 atoms): 368 s on 16 vCPUs (AMD EPYC).", "a search for a step's saddles with the learned potential PET-MAD (76 atoms): 368 s on 16 vCPUs (Intel Xeon).", "rev-vdW-DF2 search for a saddle and its ends in our DFT code, with the learned potential PET-MAD choosing the steps, 2 runs (76 atoms): 667 to 1,565 s each on 16 vCPUs (Intel Xeon).", "rev-vdW-DF2 relaxation of a slab in our DFT code (72 atoms): 34 s on 16 vCPUs (AMD EPYC).", "rev-vdW-DF2 single point on a slab in our DFT code, with a search for lower electronic states, 3 runs (72 to 76 atoms): 15 to 390 s each on 16 vCPUs (AMD EPYC).", "r²SCAN+rVV10 single point on a slab in our DFT code, with a search for lower electronic states, 2 runs (72 to 76 atoms): 133 to 139 s each on 16 vCPUs (AMD EPYC).", "optB88-vdW single point on a slab in our DFT code, with a search for lower electronic states, 2 runs (72 to 76 atoms): 33 to 60 s each on 16 vCPUs (AMD EPYC).", "RPBE single point on a slab in our DFT code, with a search for lower electronic states, 2 runs (72 to 76 atoms): 38 to 55 s each on 16 vCPUs (AMD EPYC).", "searches for saddles and their ends with a learned potential, and not DFT (76 atoms): 14 s on one shared H100.", "rev-vdW-DF2 force constants of an adsorbate by finite differences in our DFT code (76 atoms): 1,118 s on 16 vCPUs (Intel Xeon)."]}